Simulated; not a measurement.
{"formula": "BaFe2(P2O7)F2", "space_group": "Pmmn", "property": "relaxed structure and formation energy", "method": {"name": "r²SCAN+U (U = 2.5 eV on Fe)", "program": "dft", "known_error": "On oxides and halides with a U in our tests, it missed measured formation enthalpies by 0.03 eV per atom and volumes by 1% on average. Its competing phases and elements may have used any of our builds. Put on one zero, their energies agreed within 0.13 meV per atom in nine of ten, but about one magnetic run in fifty ended in another state."}, "notes": ["A learned potential took the relaxation's first steps, and DFT finished it. No distortion of lower symmetry was looked for, except any that an order of spins or orbitals brings, so the crystal may be unstable against one.", "The hull is built from a list of measured and predicted phases of these elements, in the same method. Most of those were relaxed by a learned potential and then loosely by DFT, which in a few left the potential's cell as it was.", "The energies of the metals with a U, and of O₂, F₂ and Cl₂, each have a shift that is fitted to measured formation enthalpies.", "In our tests on fluorides of Cr and Co, the method favoured the metal's higher valence by about 0.2 eV per metal atom, which bears on the energy above the hull.", "A label such as O1 counts that element's sites, in the structure's order.", "The formation energy is relative to bcc Ba, Fe's fitted energy, black P (measured enthalpies usually start from red P or else from white P, which lies higher), O₂'s fitted energy and F₂'s fitted energy.", "Our list of phases has no other structure of this formula, so none was compared.", "Its gap is called direct or indirect in the zone of the magnetic cell, which is twice as large as the crystal's primitive cell and folds its bands.", "In our tests on oxides, the gap in r²SCAN with a U missed measured ones by 0.5 eV on average, and was about as often too wide as too narrow.", "r²SCAN+U can choose the wrong magnetic order, or give one to a crystal that really has none."], "caution": "Some of these results are doubtful; see the notes after them.", "values": {"formation_energy_eV_per_atom": -2.678, "energy_above_hull_meV_per_atom": 0, "band_gap_eV": 3.49, "gap_is_direct": true, "least_direct_gap_eV": 3.49, "density_g_per_cm3": 4.08, "volume_Å3_per_atom": 13.39, "magnetic_order": "antiferromagnetic", "kind_of_order_is_decided_in_this_method": true, "net_moment_μB_per_formula_unit": 0.0, "dimensions_of_bonding": 3, "is_polar": false, "nearest_neighbours_Å": {"P–O": 1.52, "Fe–O": 2.03, "Fe–F": 2.27, "Ba–O": 2.72}, "neighbours": {"Ba": "4 O at 2.72 Å and 4 F (2 at 2.73 and 2 at 2.90 Å) [BaO₄F₄ cube; 4 more O at 3.58 to 3.61 Å]", "Fe": "4 O (2 at 2.03 and 2 at 2.15 Å) and 2 F at 2.27 Å [FeO₄F₂ octahedron, angles 72 to 108°]", "P": "4 O (3 at 1.52 and 1 at 1.61 Å)", "O1": "2 P at 1.61 Å (132° apart)", "O2": "1 P at 1.52 Å and 2 Fe at 2.15 Å", "O3": "1 P at 1.52 Å, 1 Fe at 2.03 Å (P–O–Fe 128°) and 1 Ba at 2.72 Å", "F": "2 Fe at 2.27 Å (99° apart) and 2 Ba at 2.73 and 2.90 Å"}, "shortest_distances_of_other_pairs_Å": {"Fe–Fe": 3.44, "Ba–Fe": 3.87}, "lowest_mixture_of_other_formulas": [{"formula": "Fe2P2O7", "space_group": "P2_1/c", "share_of_atoms": 0.393, "formation_energy_eV_per_atom": -2.231, "structure_is_from": "the Materials Project"}, {"formula": "BaFeP2O7", "space_group": "P2_1/c", "share_of_atoms": 0.393, "formation_energy_eV_per_atom": -2.688, "structure_is_by_analogy": true}, {"formula": "BaFeF4", "space_group": "Cmc2_1", "share_of_atoms": 0.214, "formation_energy_eV_per_atom": -3.376, "structure_is_from": "the Materials Project"}], "energy_above_that_mixture_meV_per_atom": -22}, "measured": ["Measured at an unlisted temperature: a = 6.878 Å, b = 11.847 Å and c = 4.588 Å (Journal of Solid State Chemistry 148, 286, 1999; COD 1521350). The relaxed volume is 0.3% larger. In the measured cell, the relaxed fractional coordinates put every atom within 0.02 Å of its measured place.", "Measured: volume 13.35 Å³/atom (diffraction)."], "structure": {"origin_choice": 2, "cell": {"a": 6.888, "b": 11.848, "c": 4.595}, "sites": [["Ba", "2a", 0.25, 0.25, 0.3913], ["Fe", "4c", 0, 0, 0], ["P", "4e", 0.25, 0.6257, 0.5134], ["O", "2b", 0.25, 0.75, 0.3702], ["O", "4e", 0.25, 0.5476, 0.2521], ["O", "8g", 0.0657, 0.6167, 0.6925], ["F", "4e", 0.25, 0.1135, 0.8688]], "relaxed_in": "r²SCAN+U (U = 2.5 eV on Fe)", "before_relaxation": {"source": "a measured one from the Crystallography Open Database", "space_group": "Pmmn", "origin_choice": 2, "cell": {"a": 6.878, "b": 11.847, "c": 4.588}, "sites": [["Ba", "2a", 0.25, 0.25, 0.3892], ["Fe", "4c", 0, 0, 0], ["P", "4e", 0.25, 0.6259, 0.5118], ["O", "2b", 0.25, 0.75, 0.3686], ["O", "4e", 0.25, 0.5481, 0.2491], ["O", "8g", 0.0654, 0.6165, 0.6907], ["F", "4e", 0.25, 0.1144, 0.8684]]}}, "notes_on_the_results": {"notes": ["Through its 4 O and 4 F, Ba shares edges with 2 Ba and 4 Fe, and corners with 4 Fe and 4 P. Through its 4 O and 2 F, Fe shares edges with 2 Ba and 2 Fe, and corners with 2 Ba and 4 P. Through its 4 O, P shares corners with 2 Ba, 4 Fe and 1 P (P–O–P 132°).", "The relaxed crystal is itself among the listed phases, one from the Materials Project, and the Materials Project or the COD lists a sample in its space group.", "Occupations of the d shells' natural orbitals, out of 1 for each spin, with U = 2.5 eV on Fe: Fe, majority 1.00 × 3, 0.99 × 2 and minority 0.99, 0.11, 0.06, 0.03, 0.02.", "The electrons with a U may settle in several states, and this is the lowest that a search found in this cell."]}, "run_times": {"relaxation_and_ground_state": ["The learned potential PET-OMat, first guess at the structure, which DFT may not use (28 atoms): 20 s on 4 vCPUs (AMD EPYC).", "r²SCAN+U single point, 9 runs (28 atoms): from 15 s (30 k-points, light settings) to 38 s (30 k-points, spin-polarised) on 4 vCPUs (AMD EPYC), summing to 4.3 min.", "r²SCAN+U single point, 25 runs (spin-polarised): from 11 s (28 atoms, 30 k-points, light settings) to 55 s (56 atoms, 48 k-points) on 16 vCPUs (AMD EPYC), summing to 9.4 min.", "r²SCAN+U search for the lowest filling of the orbitals, 2 runs (spin-polarised, light settings): 53 s (56 atoms, 4 k-points) and 1.8 min (28 atoms, 8 k-points) on 4 vCPUs (AMD EPYC).", "r²SCAN+U relaxation (28 atoms, 24 k-points, spin-polarised, 7 steps): 20 s on 16 vCPUs (AMD EPYC).", "r²SCAN+U single point with band energies, 2 runs (56 atoms, 48 k-points, spin-polarised): 43 s (bands at 4 k-points) and 97 s (bands at 44 k-points) on 16 vCPUs (AMD EPYC).", "Together these used 3.7 vCPU-hours."]}}